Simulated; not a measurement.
{"formula": "CaGa2S4", "space_group": "Cccm", "property": "effective masses", "method": {"name": "r²SCAN without spin–orbit coupling or phonons, as the bare bands' conductivity masses, averaged over each edge's carriers at 300 K", "program": "The DFT code and BoltzTraP2 26.3.1", "known_error": "In our tests against HSE06 with spin–orbit coupling, r²SCAN's mean masses were 8% off for the electrons of 12 semiconductors and 13% off for the holes of nine, which were mostly too light."}, "notes": ["A carrier's mass is the harmonic mean over directions.", "The distance to the next band is the least at one k-point, among the states within 0.1 eV of the edge.", "Spin–orbit coupling splits a degenerate valence top, and can make the holes' density-of-states mass lighter.", "Coordinates of k are in the reciprocal axes of the conventional cell.", "The remaining notes are on the crystal's structure and ground state.", "A real form can lie above another if it is made at high pressure or temperature. DFT can also misrank two forms, as r²SCAN puts rutile above anatase, and hcp Co above bcc.", "The gap in r²SCAN is typically 20 to 30% too narrow, by our tests."], "caution": "Some of these results are doubtful; see the notes after them.", "values": {"electron_mass_mₑ": 0.52, "electron_masses_by_direction_mₑ": {"along a": 0.36, "along c": 0.56, "along b": 0.82}, "electron_density_of_states_mass_mₑ": 0.6, "effective_density_of_conduction_states_at_300_K_per_cm3": 1.2e+19, "conduction_bottom_at": "zone-boundary point k = (0, 1, 0)", "distance_to_the_next_conduction_band_eV": 0.69, "hole_mass_mₑ": 0.85, "hole_masses_by_direction_mₑ": {"along b": 0.51, "along a": 1.3, "along c": 1.3}, "hole_density_of_states_mass_mₑ": 1.9, "effective_density_of_valence_states_at_300_K_per_cm3": 6.5e+19, "valence_top_at": "zone-boundary point k = (0, 0, 0.5)", "distance_to_the_next_valence_band_eV": 0.0}, "structure": {"cell": {"a": 6.011, "b": 10.149, "c": 10.18}, "sites": [["Ca", "4a", 0, 0, 0.25], ["Ga", "8l", 0.0016, 0.2663, 0], ["S", "8k", 0.25, 0.25, 0.1697], ["S", "8l", 0.227, 0.9186, 0]], "relaxed_in": "r²SCAN", "starting_structure": "a calculated one from the Materials Project"}, "ground_state": {"method": "r²SCAN", "program": "dft", "energy_above_hull_meV_per_atom": 18, "magnetic_order": "none"}, "notes_on_the_results": {"notes": ["Two bands meet at the valence top.", "HSE06 puts the conduction bottom near k = (0.54, 0, 0), so the electrons' masses may differ from these.", "The remaining notes are on the crystal's structure and ground state.", "The crystal lies 18 meV per atom above another structure of this formula, one from the Materials Project in space group Fddd."]}, "run_times": {"this_property": ["r²SCAN single point with band energies (14 atoms, 32 k-points, bands at 40 k-points): 13 s on 4 vCPUs (AMD EPYC).", "r²SCAN single point with band energies, 5 runs (14 atoms, 32 k-points): from 11 s (bands at 242 k-points) to 17 s (bands at 320 k-points) on 16 vCPUs (AMD EPYC), summing to 74 s.", "BoltzTraP2, band interpolation and Boltzmann transport (14 atoms, 6 bands, 754 irreducible k-points): 17 s on 4 vCPUs (Intel Xeon).", "Together these used 22 vCPU-minutes."]}}